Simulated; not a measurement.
{"series": "infrared bands: recombinative desorption, as the site changes (reaction: Cl* + H* → HCl(g); crystal: Si; face: (001)-2×1; cover of the other sites: none; site's atoms: Si and C)", "what_changes": "the site", "about": "These values are gathered from the members' own records, and the series may have further members that aren't given here. A pair of members is compared in the methods that have both. The methods disagree on it if two put it in opposite orders, each by more than any stated margin, and it's otherwise too close to tell if one is within that margin. Signs are counted likewise. A percentage is null where the mean size is within the margin. Agreement between methods doesn't show that they're right.", "quantities": [{"quantity": "the harmonic wavenumber of the mean C–H stretch of CH on three A, before the step, in cm⁻¹", "methods_and_checks": ["Plane-wave PAW DFT on slabs in VASP 6.6.1, with each method's force constants at its own minimum, for the atoms around the named group alone. In the quantity's name, M stands for an added group's central atom, A for one of the face's own atoms other than C, N, O or a chalcogen, and Hal for a halogen. A mean is over r²SCAN+rVV10's modes of that motion, by our code's assignment, whatever their phase or intensity, so neither it nor a highest mode need be where a member's band peaks. The other methods' modes are matched to those. Anharmonicity, which these values lack, lowers a stretch of H by about 4%, or more if it's hydrogen-bonded. Against 31 measured bands of groups on semiconductors, r²SCAN+rVV10's wavenumbers (with anharmonicity for stretches of H, and otherwise harmonic) are a median 0.6% off, or 12 cm⁻¹, with 12 too high. 30 are within 6%, and the worst is 7% off. Of 23 differences of 20 cm⁻¹ or more between like bands, 23 have the right sign, and their median error is 30%. That passed our marks, which were a median of 2.5%, nine in ten within 6%, four signs in five, and differences to 50%."], "members": [{"member": "at neighbouring atoms of two dimers in one row (Si–Cl and C–H)", "note": "Here it's the mean C–H stretch of CH on three Si.", "r²SCAN+rVV10": 3001.0, "rev-vdW-DF2": 2913.0, "PBEsol": 2945.0}, {"member": "at the two atoms of one dimer (Si–Cl and C–H)", "note": "Here it's the mean C–H stretch of CH on three Si.", "r²SCAN+rVV10": 2998.0, "rev-vdW-DF2": 2912.0, "PBEsol": 2937.0}], "agreement": {"margin": 10.0, "all methods": {"on_each_member's_sign": {"agree": 2, "disagree": 0}, "on_each_pair's_order": {"agree": 0, "disagree": 0, "too_close_to_tell": 1}}, "rev-vdW-DF2 against r²SCAN+rVV10": {"on_each_member's_sign": {"agree": 2, "disagree": 0}, "on_each_pair's_order": {"agree": 0, "disagree": 0, "too_close_to_tell": 1}, "mean_difference": -87.0, "mean_absolute_difference_as_percent_of_the_mean_size": 2.9, "mean_absolute_difference_in_changes_between_members_as_percent_of_their_mean_size": null}, "PBEsol against r²SCAN+rVV10": {"on_each_member's_sign": {"agree": 2, "disagree": 0}, "on_each_pair's_order": {"agree": 0, "disagree": 0, "too_close_to_tell": 1}, "mean_difference": -58.5, "mean_absolute_difference_as_percent_of_the_mean_size": 2.0, "mean_absolute_difference_in_changes_between_members_as_percent_of_their_mean_size": null}}}, {"quantity": "the harmonic wavenumber of the highest heavy-atom stretch of Hal on A, before the step, in cm⁻¹", "methods_and_checks": ["Plane-wave PAW DFT on slabs in VASP 6.6.1, with each method's force constants at its own minimum, for the atoms around the named group alone. In the quantity's name, M stands for an added group's central atom, A for one of the face's own atoms other than C, N, O or a chalcogen, and Hal for a halogen. A mean is over r²SCAN+rVV10's modes of that motion, by our code's assignment, whatever their phase or intensity, so neither it nor a highest mode need be where a member's band peaks. The other methods' modes are matched to those. Anharmonicity, which these values lack, lowers a stretch of H by about 4%, or more if it's hydrogen-bonded. Against 31 measured bands of groups on semiconductors, r²SCAN+rVV10's wavenumbers (with anharmonicity for stretches of H, and otherwise harmonic) are a median 0.6% off, or 12 cm⁻¹, with 12 too high. 30 are within 6%, and the worst is 7% off. Of 23 differences of 20 cm⁻¹ or more between like bands, 23 have the right sign, and their median error is 30%. That passed our marks, which were a median of 2.5%, nine in ten within 6%, four signs in five, and differences to 50%."], "members": [{"member": "at neighbouring atoms of two dimers in one row (Si–Cl and C–H)", "note": "Here it's the highest heavy-atom stretch of Cl on Si.", "r²SCAN+rVV10": 503.0, "rev-vdW-DF2": 479.0, "PBEsol": 494.0}, {"member": "at the two atoms of one dimer (Si–Cl and C–H)", "note": "Here it's the highest heavy-atom stretch of Cl on Si.", "r²SCAN+rVV10": 533.0, "rev-vdW-DF2": 510.0, "PBEsol": 519.0}], "agreement": {"margin": 10.0, "all methods": {"on_each_member's_sign": {"agree": 2, "disagree": 0}, "on_each_pair's_order": {"agree": 1, "disagree": 0}}, "rev-vdW-DF2 against r²SCAN+rVV10": {"on_each_member's_sign": {"agree": 2, "disagree": 0}, "on_each_pair's_order": {"agree": 1, "disagree": 0}, "mean_difference": -23.5, "mean_absolute_difference_as_percent_of_the_mean_size": 4.5, "mean_absolute_difference_in_changes_between_members_as_percent_of_their_mean_size": 3.3}, "PBEsol against r²SCAN+rVV10": {"on_each_member's_sign": {"agree": 2, "disagree": 0}, "on_each_pair's_order": {"agree": 1, "disagree": 0}, "mean_difference": -11.5, "mean_absolute_difference_as_percent_of_the_mean_size": 2.2, "mean_absolute_difference_in_changes_between_members_as_percent_of_their_mean_size": 16.7}}}]}